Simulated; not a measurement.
{"formula": "Ba2YNpO6", "space_group": "C2/m", "property": "magnetic ground state among collinear orders", "method": {"name": "r²SCAN+U (U = 1 eV on Np)", "program": "dft", "known_error": "Our tests don't give its error for the magnetic order of a compound of Np or Pu, and it can choose the wrong order, or give one to a crystal that really has none."}, "notes": ["The moments are spins alone, and a site's is that within a sphere whose radius is about 0.4 of its atom's shortest bond.", "A label such as O2 counts that element's sites, in the structure's order.", "The values with spin–orbit coupling rest on a further run, with no atom moved and the spins started along c. All the others leave it out. A small change in an actinide's spin doesn't show that the coupling matters little.", "The moments on neptunium are the spins alone, without the orbital moment, which opposes the spin and is usually as large or larger. The real moments on neptunium, and their order, may be quite different, or they may vanish.", "With spin–orbit coupling a gap in r²SCAN+U is usually too narrow, so it needn't be nearer the real one than the gap without."], "caution": "Some of these results are doubtful; see the notes after them.", "structure": {"cell": {"a": 10.603, "b": 6.123, "c": 6.192, "beta": 125.43}, "sites": [["Ba", "4i", 0.2511, 0, 0.7582], ["Y", "2a", 0, 0, 0], ["Np", "2d", 0, 0.5, 0.5], ["O", "4i", 0.2573, 0, 0.3267], ["O", "8j", 0.0397, 0.2563, 0.7842]], "relaxed_in": "r²SCAN+U (U = 1 eV on Np)", "starting_structure": "a calculated one from the Alexandria database"}, "values": {"magnetic_order": "antiferromagnetic", "kind_of_order_is_decided_in_this_method": true, "net_moment_μB_per_formula_unit": 0.0, "site_moments_μB": {"Np": [1.84, -1.84], "O2": [0.03, -0.03], "O1": [0.04, -0.04]}, "with_spin_orbit": {"sizes_of_spin_moments_μB": {"Np": 1.72}}, "without_it_on_the_same_k_points": {"sizes_of_spin_moments_μB": {"Np": 1.84}}, "list_of_orders": [{"order": "the ground state's order (spins opposed in none of the Np–Np pairs at 6.12 Å, all at 6.14 Å and all at 6.19 Å)", "energy_meV_per_magnetic_atom": -0.9}, {"order": "spins opposed in 2/3 of the Np–Np pairs at 6.12 Å, none at 6.14 Å and all at 6.19 Å", "energy_meV_per_magnetic_atom": -0.9}, {"order": "spins opposed in 2/3 of the Np–Np pairs at 6.12 Å, half at 6.14 Å and none at 6.19 Å", "energy_meV_per_magnetic_atom": -0.4}, {"order": "parallel spins", "energy_meV_per_magnetic_atom": 0}]}, "ground_state": {"method": "r²SCAN+U", "program": "dft", "energy_above_hull_meV_per_atom": 0}, "notes_on_the_results": {"notes": ["By their coarse meshes of k-points, the list's energies can be several meV off.", "The lowest orders that were compared lie within 1 meV per magnetic atom of each other, so in this method the crystal would order only below about 10 K, if at all, unless other pairs of spins couple more strongly.", "The crystal's relaxation began in space group I4/m with 10 atoms in the primitive cell, and didn't keep that symmetry.", "Spins are parallel out to 6.12 Å, and opposed in all of the Np–Np pairs at 6.14 Å and in all at 6.19 Å. The spins form alternating (001) layers, 5.0 Å apart. With its spins parallel, the net moment is 2.00 μB per formula unit, which counts the spin outside the spheres too.", "This is the lowest state found from seven collinear starts. The list's distances and energies, per Np, are from rougher runs with fewer k-points, on the structure relaxed from parallel spins. With the full k-points, and relaxed only where that promised a gain, this state lies 1.0 meV per Np below parallel spins. Relaxing this order promised next to no gain, so its structure is the one to which the parallel start relaxed. The list leaves out further states, from 0.0 up.", "The electrons with a U may settle in several states, and this is the lowest that a search found in this cell. The orbitals with a U have less symmetry than the starting structure, and the atoms were free to follow. An order of f orbitals can distort a crystal far more here than it really does. A run that starts from free atoms' orbitals, with high parallel spins, ends instead in another insulating state. That lies 14 meV per atom above the lowest state that a search of the orbitals finds, with both on a starting guess that a learned potential had relaxed and DFT hadn't."]}}